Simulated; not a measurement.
{"formula": "LaNbPt2Sn2", "space_group": "Pmn2_1", "property": "spin–orbit splittings at the band edges", "method": {"name": "r²SCAN with spin–orbit coupling", "program": "dft", "known_error": "In our tests on 11 semiconductors with no atom heavier than tellurium, r²SCAN's split-off energies were typically 5% under the measured ones (in Carrier and Wei, arXiv:cond-mat/0403409), while its gaps are usually too narrow, and its spin splittings have had only one test against measurement (Sakano et al., arXiv:1205.3005)."}, "notes": ["The bands, and so the gap, were made self-consistent with spin–orbit coupling, with no atom moved.", "Coordinates of k are in the reciprocal axes of the conventional cell.", "The remaining notes are on the crystal's structure and ground state.", "In an intermetallic compound, boride, carbide or silicide of a transition metal, the gap in r²SCAN can be too wide as well as too narrow."], "structure": {"cell": {"a": 4.552, "b": 9.373, "c": 6.598}, "sites": [["La", "2a", 0, 0.1182, 0], ["Nb", "2a", 0, 0.6165, 0.001], ["Pt", "2a", 0, 0.3953, 0.7376], ["Pt", "2a", 0, 0.8356, 0.7768], ["Sn", "2a", 0, 0.1477, 0.5075], ["Sn", "2a", 0, 0.6182, 0.4841]], "relaxed_in": "r²SCAN", "starting_structure": "a calculated one from the Open Quantum Materials Database"}, "values": {"r²SCAN_gap_without_the_coupling_eV": 0.59, "r²SCAN_gap_with_the_coupling_eV": 0.53, "valence_top_at": "near k = (0.21, 0.5, 0)", "conduction_bottom_at": "near k = (0.48, 0, 0)", "valence_spin_splitting_meV": 160, "conduction_spin_splitting_meV": 7}, "ground_state": {"method": "r²SCAN", "program": "dft", "energy_above_hull_meV_per_atom": 19, "magnetic_order": "none"}, "notes_on_the_results": {"notes": ["Without the coupling, neither edge is a threefold level that lies clear of the other bands, so no split-off energy is given.", "Spins at the valence edge: the band's two branches lie 160 meV apart, with their spins along [0 1 0]. The edge is a valley away from the k-points at which time reversal makes them meet, so it has no linear coefficient. Of such points the band comes nearest to the edge at Γ, 141 meV lower, near which its branches part by 2αk, with α of 0.75 eV Å along [1 0 0] and next to nothing across it.", "Spins at the conduction edge: the band's two branches lie 7.1 meV apart. The edge lies 0.029 Å⁻¹ from the zone-boundary point k = (0.5, 0, 0), where time reversal makes them meet, and 6.1 meV lower than the band there. At that point another level lies only 3.9 meV away, so no one linear coefficient describes it. In the directions that were tried, a step of 0.004 Å⁻¹ parts the two levels nearest the gap as an α of up to 0.39 eV Å would, which doesn't count."]}, "run_times": {"this_property": ["r²SCAN+SOC single point with band energies (12 atoms, 48 k-points, with a search for the band edges over many further k-points): 1.9 min on 16 vCPUs (Intel Xeon)."]}}